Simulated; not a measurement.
{"formula": "C12H10Br2O6", "space_group": "P2_1/c", "property": "relaxed structure and formation energy", "method": {"name": "r²SCAN+rVV10", "program": "dft", "known_error": "On molecular and organic crystals with hydrogen in our tests, none with a Hubbard U, it put 14 formation energies 0.1 eV per atom below their measured enthalpies, and made volumes 5% too small, on average. Its competing phases and elements may have used any of our builds. Put on one zero, their energies agreed within 0.13 meV per atom in nine of ten, but about one magnetic run in fifty ended in another state."}, "notes": ["The hull is built from a list of measured and predicted phases of these elements, in the same method. Most of those were relaxed by a learned potential and then loosely by DFT, which in a few left the potential's cell as it was.", "The formation energy leaves out zero-point energy, which matters with so much hydrogen.", "The cohesive energy is relative to free atoms, and not to free molecules.", "An organic compound can lie far above the hull and still keep, since its bonds change only over high barriers.", "The groups are judged by their atoms' distances, and leave out bonds to metals.", "A label such as C1 counts that element's sites, in the structure's order.", "The formation energy is relative to graphite, H₂ molecules, O₂ molecules and solid Br₂.", "Our list of phases has no other structure of this formula, so none was compared."], "caution": "Some of these results are doubtful; see the notes after them.", "structure": {"cell": {"a": 10.054, "b": 4.926, "c": 15.25, "beta": 116.3}, "sites": [["C", "4e", 0.0332, 0.207, 0.1491], ["C", "4e", 0.141, 0.0813, 0.6493], ["C", "4e", 0.2292, 0.6727, 0.4161], ["C", "4e", 0.3696, 0.6655, 0.9638], ["C", "4e", 0.4059, 0.5035, 0.8959], ["C", "4e", 0.4596, 0.6705, 0.06], ["H", "4e", 0.0347, 0.0226, 0.1098], ["H", "4e", 0.0511, 0.1523, 0.2229], ["H", "4e", 0.1222, 0.0315, 0.5749], ["H", "4e", 0.1319, 0.603, 0.1859], ["H", "4e", 0.2537, 0.1571, 0.6897], ["O", "4e", 0.1144, 0.6715, 0.9012], ["O", "4e", 0.2254, 0.064, 0.8942], ["O", "4e", 0.3314, 0.5246, 0.808], ["Br", "4e", 0.4191, 0.6193, 0.6473]], "relaxed_in": "r²SCAN+rVV10", "before_relaxation": {"source": "a measured one from the Crystallography Open Database", "space_group": "P2_1/c", "cell": {"a": 10.316, "b": 4.971, "c": 15.705, "beta": 118.07}, "sites": [["C", "4e", 0.0243, 0.1799, 0.1444], ["C", "4e", 0.1328, 0.123, 0.6432], ["C", "4e", 0.2354, 0.6618, 0.4189], ["C", "4e", 0.3721, 0.6681, 0.965], ["C", "4e", 0.4079, 0.521, 0.8966], ["C", "4e", 0.4596, 0.6546, 0.0605], ["H", "4e", 0.0243, 0.0131, 0.11], ["H", "4e", 0.0489, 0.1332, 0.2116], ["H", "4e", 0.1097, 0.0853, 0.5763], ["H", "4e", 0.1279, 0.5442, 0.1746], ["H", "4e", 0.232, 0.1988, 0.6779], ["O", "4e", 0.1201, 0.6885, 0.9044], ["O", "4e", 0.2342, 0.0676, 0.8982], ["O", "4e", 0.3344, 0.5516, 0.8107], ["Br", "4e", 0.4199, 0.6549, 0.6483]]}}, "values": {"formation_energy_eV_per_atom": -0.337, "energy_above_hull_meV_per_atom": 297, "cohesive_energy_eV_per_atom": 4.87, "band_gap_eV": 1.83, "gap_is_direct": true, "least_direct_gap_eV": 1.83, "density_g_per_cm3": 2.01, "volume_Å3_per_atom": 11.28, "magnetic_order": "none", "covalent_groups_of_non_metals_per_formula_unit": {"C12H10Br2O6": 1}, "dimensions_of_bonding": 0, "is_polar": false, "nearest_neighbours_Å": {"C–H": 1.09, "C–O": 1.21, "C–C": 1.34, "C–Br": 1.87}, "neighbours": {"C1": "2 H at 1.09 Å (109° apart), 1 O at 1.46 Å and 1 C at 1.50 Å (O–C–C 106°)", "C2": "3 H at 1.09 Å and 1 C at 1.50 Å", "C3": "2 O at 1.21 and 1.32 Å (127° apart) and 1 C at 1.50 Å", "C4": "3 C (1 at 1.34, 1 at 1.47 and 1 at 1.50 Å)", "C5": "1 O at 1.22 Å and 2 C at 1.47 and 1.49 Å", "C6": "2 C at 1.34 and 1.49 Å (121° apart) and 1 Br at 1.87 Å", "H1, H2, H3, H4 and H5": "1 C at 1.09 Å", "O1": "2 C at 1.32 and 1.46 Å (117° apart)", "O2 and O3": "1 C at 1.21 to 1.22 Å", "Br": "1 C at 1.87 Å"}, "lowest_mixture_of_other_formulas": [{"formula": "(H3O)Br·2H2O", "space_group": "Cc", "share_of_atoms": 0.367, "formation_energy_eV_per_atom": -0.978, "structure_is_from": "the Materials Project"}, {"formula": "C", "share_of_atoms": 0.367}, {"formula": "(H3O)Br", "space_group": "R3m", "share_of_atoms": 0.167, "formation_energy_eV_per_atom": -0.827, "structure_is_from": "the Materials Project"}, {"formula": "CO2", "space_group": "Pa-3", "share_of_atoms": 0.1, "formation_energy_eV_per_atom": -1.384, "structure_is_from": "the Materials Project"}], "energy_above_that_mixture_meV_per_atom": 297}, "measured": ["Measured at 150 K: a = 10.316 Å, b = 4.971 Å, c = 15.705 Å and β = 118.07° (Benniston et al., Organic Letters, 2012; COD 1516087). The relaxed volume is 4.7% smaller. In the measured cell, the relaxed fractional coordinates put every atom but H within 0.23 Å of its measured place, and every H within 0.34 Å. A measured place of H is often rough, above all where it was found with X-rays, which hardly see H and put it too near the atom that it is bonded to.", "Measured: volume 11.84 Å³/atom (150 K, diffraction)."], "notes_on_the_results": {"notes": ["DFT reaches this structure both by itself and after a learned potential has taken the relaxation's first steps. No distortion of lower symmetry was looked for, except any that an order of spins or orbitals brings, so the crystal may be unstable against one.", "The strongest bonds, judged by their lengths, form separate C₁₂H₁₀O₆Br₂ groups, and the shortest contact between those is H–H at 2.36 Å. Between atoms other than H it is C–O at 2.82 Å.", "The relaxed crystal is itself among the listed phases, and the Materials Project or the COD lists a sample in its space group.", "No moments survive from a start with parallel spins.", "The band gap is direct, at Γ.", "In our tests on crystals of molecules, so narrow a gap in r²SCAN+rVV10 was typically 25 to 40% narrower than HSE06's, which may itself be too narrow."]}, "run_times": {"relaxation_and_ground_state": ["The learned potential PET-MAD, first guess at the structure, which DFT may not use (60 atoms): 23 s on 4 vCPUs (Intel Xeon).", "r²SCAN+rVV10 single point, 2 runs (60 atoms, 16 k-points, spin-polarised): 9 s each on 16 vCPUs (AMD EPYC).", "r²SCAN+rVV10 relaxation, 3 runs (60 atoms): from 12 s (60 k-points, 2 steps) to 27 s (16 k-points, 17 steps) on 16 vCPUs (AMD EPYC), summing to 52 s.", "r²SCAN+rVV10 single point with band energies, 2 runs (60 atoms, 18 k-points): 5 s (bands at 5 k-points) and 29 s (bands at 61 k-points) on 16 vCPUs.", "Together these used 29 vCPU-minutes."]}}